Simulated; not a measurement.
{"formula": "CdTe", "space_group": "I4/m", "property": "relaxed structure and formation energy", "method": {"name": "r²SCAN+rVV10", "program": "dft"}, "notes": ["A learned potential took the relaxation's first steps, and DFT finished it. No distortion of lower symmetry was looked for, except any that an order of spins or orbitals brings, so the crystal may be unstable against one.", "The values with spin–orbit coupling rest on a further run, with no atom moved. All the others leave it out.", "The hull is built from a list of measured and predicted phases of these elements, in the same method. Most of those were relaxed by a learned potential and then loosely by DFT, which in a few left the potential's cell as it was.", "The formation energy is relative to hcp Cd and trigonal Te.", "The gap in r²SCAN+rVV10 is typically 20 to 30% too narrow, by our tests.", "With spin–orbit coupling a gap in r²SCAN+rVV10 is usually too narrow, so it needn't be nearer the real one than the gap without."], "values": {"formation_energy_eV_per_atom": -0.379, "energy_above_hull_meV_per_atom": 138, "cohesive_energy_eV_per_atom": 2.3, "band_gap_eV": 1.27, "gap_is_direct": true, "least_direct_gap_eV": 1.27, "density_g_per_cm3": 4.88, "volume_Å3_per_atom": 40.83, "magnetic_order": "none", "formation_energy_with_spin_orbit_eV_per_atom": -0.371, "band_gap_with_spin_orbit_eV": 1.12, "least_direct_gap_with_spin_orbit_eV": 1.12, "dimensions_of_bonding": 3, "is_polar": false, "nearest_neighbours_Å": {"Cd–Te": 2.77}, "neighbours": {"Cd": "4 Te (1 at 2.77, 2 at 2.81 and 1 at 2.98 Å) [CdTe₄, with angles of 93, 108, 117 and 120°]", "Te": "4 Cd (1 at 2.77, 2 at 2.81 and 1 at 2.98 Å)"}, "lowest_mixture_of_other_formulas": [{"formula": "CdTe2", "space_group": "Pa-3", "share_of_atoms": 0.75, "formation_energy_eV_per_atom": -0.306, "structure_is_by_analogy": true}, {"formula": "Cd", "share_of_atoms": 0.25}], "energy_above_that_mixture_meV_per_atom": -149}, "measured": ["Measured on CdTe (F-43m): band gap 1.5 eV (bulk).", "Measured on CdTe (zincblende, F-43m): band gap 1.56 eV (300 K).", "Measured on CdTe (F-43m): band gap 1.45 eV (298 K).", "Measured on CdTe (sphalerite, F-43m): band gap 1.5 eV (at Γ).", "Measured on CdTe (F-43m): band gap 1.49 eV (300 K).", "Measured on CdTe (F-43m): cohesive energy 96 kcal/mol (four-coordinate structure).", "Measured on CdTe (F-43m): cohesive energy 99 kcal/mol, or 2.15 eV per atom.", "Measured on CdTe (ZnS type, F-43m): cohesive energy 99 kcal/mol (atomization enthalpy at 298 K, thermochemical cycle).", "Measured on CdTe (F-43m): density 5.86 g/cm³ (300 K).", "Measured on CdTe (F-43m): density 5.84 g/cm³.", "Measured on CdTe (F-43m): formation enthalpy -92 kJ/mol (298 K).", "Measured on CdTe (cubic, F-43m): formation enthalpy -100.8 kJ/mol (298 K).", "Measured on CdTe (F-43m): formation enthalpy -92.5 kJ/mol (single crystal, 298 K).", "Measured on CdTe (F-43m): volume 34.01 Å³/atom (diffraction)."], "structure": {"cell": {"a": 11.966, "c": 4.562}, "sites": [["Cd", "8h", 0.1246, 0.3067, 0], ["Te", "8h", 0.1043, 0.7297, 0]], "relaxed_in": "r²SCAN+rVV10", "before_relaxation": {"source": "a calculated one from the Alexandria database", "space_group": "I4/m", "cell": {"a": 12.15, "c": 4.66}, "sites": [["Cd", "8h", 0.1212, 0.3009, 0], ["Te", "8h", 0.1093, 0.7241, 0]]}}, "notes_on_the_results": {"notes": ["Through its 4 Te, Cd shares edges with 2 Cd, and corners with 8 Cd (Cd–Te–Cd 108 to 153°).", "The crystal lies 138 meV per atom above another structure of this formula, a measured one (COD 9008840) in space group F-43m. That structure has a formation energy of −0.517 eV per atom and 34.7 Å³ per atom, and is listed with 2 atoms in its primitive cell. On its own mesh of k-points, that structure's gap is 1.2 eV in r²SCAN+rVV10.", "No moments survive from a start with parallel spins.", "The band gap is direct, at Γ."], "on_the_method": {"known_error": "On compounds with a large volume per atom in our tests, it missed measured formation enthalpies by 0.06 eV per atom and volumes by 1.7% on average. Its competing phases and elements may have used any of our builds. Put on one zero, their energies agreed within 0.13 meV per atom in nine of ten, but about one magnetic run in fifty ended in another state."}}, "run_times": {"relaxation_and_ground_state": ["The learned potential PET-MAD, first guess at the structure, which DFT may not use (8 atoms): 15 s on 4 vCPUs (AMD EPYC).", "r²SCAN+rVV10 single point, 2 runs (8 atoms): 6 s (24 k-points) and 11 s (45 k-points, spin-polarised) on 4 vCPUs (AMD EPYC).", "r²SCAN+rVV10 relaxation (8 atoms, 45 k-points, 7 steps): 21 s on 4 vCPUs (AMD EPYC).", "r²SCAN+rVV10 relaxation (8 atoms, 160 k-points, 5 steps): 13 s on 16 vCPUs (AMD EPYC).", "r²SCAN+rVV10 single point with band energies, 2 runs (8 atoms, 45 k-points): 6 s (bands at 3 k-points) and 15 s (bands at 36 k-points) on 4 vCPUs (AMD EPYC).", "r²SCAN+rVV10+SOC single point with band energies, 2 runs (8 atoms, 24 k-points): 10 s (bands at 6 k-points) and 11 s (with a search for the band edges over many further k-points) on 16 vCPUs (AMD EPYC).", "Together these used 14 vCPU-minutes."]}}